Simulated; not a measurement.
{"formula": "Hg2SnCl2", "space_group": "R-3m", "property": "Mössbauer parameters", "of": {"nucleus": "119Sn"}, "method": {"name": "r²SCAN+rVV10", "program": "dft", "known_error": "In our tests its isomer shifts missed 27 measured ones by 0.12 mm/s on average, and its splittings were typically a quarter off, and too large for tin(II)."}, "notes": ["The parameters are for atoms at rest. Velocities are for the γ ray of 23.87 keV. The splitting has the sign of eQVzz, for the excited level's tabulated quadrupole moment Q of −132 mb (Stone, IAEA, INDC(NDS)-0833, 2021).", "The isomer shift is against CaSnO₃ or SnO₂, from the density at the nucleus by a straight line that is fitted to the measured shifts of 27 sites. How well it ranks similar crystals hasn't been tested.", "Spin–orbit coupling is left out, which can move the gradients at and beside Hg and Sn. In our tests it moved some heavy elements' by next to nothing, and Bi's in Bi₂Se₃ by over half.", "The remaining notes are on the crystal's structure and ground state.", "The gap in r²SCAN+rVV10 is typically 20 to 30% too narrow, by our tests."], "structure": {"cell": {"a": 4.159, "c": 31.742}, "sites": [["Hg", "6c", 0, 0, 0.1344], ["Sn", "3a", 0, 0, 0], ["Cl", "6c", 0, 0, 0.3817]], "relaxed_in": "r²SCAN+rVV10", "starting_structure": "a calculated one from the Alexandria database"}, "values": {"sites": {"Sn": {"isomer_shift_mm_per_s": 4.39, "quadrupole_splitting_mm_per_s": -0.27, "Vzz_1e21_V_per_m2": 3.26, "asymmetry": 0, "Vzz_axis": "along c"}}}, "ground_state": {"method": "r²SCAN+rVV10", "program": "dft", "energy_above_hull_meV_per_atom": 165, "magnetic_order": "none"}, "notes_on_the_results": {"notes": ["By Löwdin's projections, Sn's valence shell holds 1.98 s and 1.34 p electrons, of which the p orbital along the axis of Vzz holds 0.43 electrons, and the two across it 0.46 each on average. These counts move charge from anions to cations, so they compare only between sites with like neighbours, and to about 0.03 electron. In our tests an imbalance of under 0.2 electron followed the gradient poorly. In a few test crystals an s electron was worth about +3.6 mm/s of shift, and a p electron −0.4."]}, "run_times": {"this_property": ["r²SCAN+rVV10 single point with electric field gradients (5 atoms, 338 k-points): 12 s on 4 vCPUs (Intel Xeon).", "r²SCAN+rVV10 single point (5 atoms, 338 k-points): 16 s on 4 vCPUs (Intel Xeon).", "Together these used 1.9 vCPU-minutes."]}}